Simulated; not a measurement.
{"formula": "C13H11N", "space_group": "Pc", "property": "Bader charges", "method": {"name": "r²SCAN+rVV10, with Bader's analysis of the density", "program": "our DFT code", "known_error": "In our tests on over 100 crystals, our DFT code's and VASP's mean charges of an element differed by 0.01 e in the median, and by about 0.3 e at most, in perchlorates, where our DFT code's match a calculation with all the electrons."}, "notes": ["Sites are numbered by element in the order of the structure's list, and are given only where an element's atoms differ by 0.05 e or more.", "A Bader charge is not an oxidation state: in a salt it's usually smaller, and in an alloy it also counts how the atoms share the space.", "Our own script averages the atoms' charges, and gives any maximum of the density on a bond between two like atoms of a non-metal or metalloid to those atoms.", "The remaining notes are on the crystal's structure and ground state.", "In a crystal of molecules, the gap in r²SCAN+rVV10 was typically 35 to 45% narrower than by G₀W₀ in our tests."], "values": {"mean_charges_e": {"C": 0.05, "H": 0.06, "N": -1.29}, "charges_of_unlike_sites_e": {"C1": 0.54, "C2": -0.05, "C3": -0.01, "C4": 0.54, "C5": -0.04, "C6": -0.05, "C7": -0.05, "C8": -0.05, "C9": -0.05, "C10": -0.01, "C11": -0.06, "C12": -0.06, "C13": -0.05}, "mean_basin_volumes_Å3": {"C": 11.0, "H": 6.3, "N": 17.1}}, "structure": {"cell": {"a": 5.694, "b": 7.351, "c": 11.186, "beta": 94.38}, "sites": [["C", "2a", 0, 0.1306, 0], ["C", "2a", 0.0693, 0.1321, 0.8837], ["C", "2a", 0.2808, 0.2169, 0.8592], ["C", "2a", 0.3252, 0.2903, 0.0692], ["C", "2a", 0.3552, 0.2135, 0.7381], ["C", "2a", 0.4098, 0.2988, 0.9566], ["C", "2a", 0.4979, 0.203, 0.4852], ["C", "2a", 0.5549, 0.2874, 0.7026], ["C", "2a", 0.5753, 0.2056, 0.3708], ["C", "2a", 0.6312, 0.2843, 0.5816], ["C", "2a", 0.7889, 0.288, 0.3495], ["C", "2a", 0.8448, 0.3679, 0.5589], ["C", "2a", 0.9229, 0.3694, 0.4442], ["H", "2a", 0.089, 0.4339, 0.4287], ["H", "2a", 0.2365, 0.1416, 0.6736], ["H", "2a", 0.3319, 0.1376, 0.4994], ["H", "2a", 0.4234, 0.3547, 0.1448], ["H", "2a", 0.4688, 0.1416, 0.2981], ["H", "2a", 0.5741, 0.369, 0.9458], ["H", "2a", 0.673, 0.3579, 0.7682], ["H", "2a", 0.8536, 0.2856, 0.2606], ["H", "2a", 0.8374, 0.0631, 0.0194], ["H", "2a", 0.9493, 0.4333, 0.632], ["H", "2a", 0.9622, 0.0649, 0.8124], ["N", "2a", 0.1243, 0.2074, 0.0931]], "relaxed_in": "r²SCAN+rVV10", "starting_structure": "a measured one from the Crystallography Open Database"}, "ground_state": {"method": "r²SCAN+rVV10", "program": "our DFT code", "energy_above_hull_meV_per_atom": 182, "magnetic_order": "none"}, "notes_on_the_results": {"notes": ["The remaining notes are on the crystal's structure and ground state.", "Its volume ends 5% smaller than in the measured structure from which it began. The calculation leaves out thermal and zero-point expansion."]}, "run_times": {"this_property": ["Our DFT code, r²SCAN+rVV10 single point with Bader charges (50 atoms, 90 k-points): 27 s on 16 vCPUs (AMD EPYC)."]}}